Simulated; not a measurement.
{"formula": "Ba2YInTe5", "space_group": "Cmc2_1", "property": "Seebeck coefficient against doping and temperature", "of": {"carriers": "electrons"}, "method": {"name": "Boltzmann equation at a constant relaxation time, on r²SCAN's bands with spin–orbit coupling and without rVV10", "program": "The DFT code and BoltzTraP2 26.3.1", "known_error": "In our tests on 18 doped crystals with gaps under 1 eV in r²SCAN, it missed 76 measured coefficients by 24 μV/K in the median, and nine in ten by under 100. Our checks add no k-points between the lines that a note describes, so a value can occasionally be off by several times what they show, above all where many bands cross near an edge, as in a supercell."}, "notes": ["Each mass is that of one parabolic band with as many electrons and the same conductivity or Seebeck coefficient. Those are of the electrons alone, and count the undoped crystal's own among them.", "While one sign of carrier conducts, the coefficient depends on how the relaxation time changes with energy, and not on its length. The second set of values has scattering in proportion to the density of states, which in doped crystals missed measurements by more, nearly always falling short, and sometimes had the wrong sign.", "Doping only moves the Fermi level in the static crystal's bands, which is crude at 10²¹ per cm³. Phonon drag and polarons are left out, and whether the crystal can be so doped or so heated isn't calculated.", "The remaining notes are on the crystal's structure and ground state.", "Without spin–orbit coupling, a narrow gap in r²SCAN+rVV10 of a compound of Sb, Te, Hg or Tl can be too wide as well as too narrow.", "With spin–orbit coupling a gap in r²SCAN+rVV10 is usually too narrow, so it needn't be nearer the real one than the gap without."], "caution": "Some of these results are doubtful; see the notes after them.", "values": {"net_doping_per_cm3": [1e+18, 1e+19, 1e+20, 1e+21], "seebeck_coefficient_microvolt_per_K": {"300 K": [-358, -180, -65, null], "600 K": [-469, -277, -114, null], "900 K": [-491, -332, -154, null]}, "seebeck_coefficient_with_scattering_by_density_of_states_microvolt_per_K": {"300 K": [-290, -110, -43, null], "600 K": [-392, -203, -74, null], "900 K": [-442, -263, -102, null]}, "seebeck_coefficient_by_axis_microvolt_per_K": {"a": {"300 K": [-369, -189, -69, null], "600 K": [-479, -286, -119, null], "900 K": [-515, -341, -160, null]}, "b": {"300 K": [-310, -121, 43, null], "600 K": [-378, -181, 9, null], "900 K": [-107, -225, -57, null]}, "c": {"300 K": [-353, -176, -62, null], "600 K": [-464, -272, -107, null], "900 K": [-490, -325, -145, null]}}, "conductivity_over_relaxation_time_1e18_per_ohm_m_s": {"300 K": [0.1, 0.96, 7.5, null], "600 K": [0.085, 0.83, 7.1, null], "900 K": [0.082, 0.74, 6.6, null]}, "conductivity_over_relaxation_time_by_axis_1e18_per_ohm_m_s": {"a": {"300 K": [0.17, 1.7, 15, null], "600 K": [0.16, 1.5, 14, null], "900 K": [0.16, 1.4, 13, null]}, "b": {"300 K": [0.024, 0.19, 0.33, null], "600 K": [0.012, 0.1, 0.29, null], "900 K": [0.0093, 0.06, 0.26, null]}, "c": {"300 K": [0.11, 0.99, 7.5, null], "600 K": [0.086, 0.84, 6.9, null], "900 K": [0.08, 0.72, 6.3, null]}}, "undoped_seebeck_coefficient_microvolt_per_K": {"600 K": -358, "900 K": -269}, "undoped_seebeck_coefficient_with_scattering_by_density_of_states_microvolt_per_K": {"600 K": -602, "900 K": -436}, "undoped_seebeck_coefficient_by_axis_microvolt_per_K": {"a": {"600 K": -594, "900 K": -425}, "b": {"600 K": 596, "900 K": 515}, "c": {"600 K": -455, "900 K": -327}}, "undoped_conductivity_over_relaxation_time_1e18_per_ohm_m_s": {"600 K": 0.00093, "900 K": 0.028}, "undoped_conductivity_over_relaxation_time_by_axis_1e18_per_ohm_m_s": {"a": {"600 K": 0.0015, "900 K": 0.046}, "b": {"600 K": 0.00045, "900 K": 0.011}, "c": {"600 K": 0.00088, "900 K": 0.026}}, "undoped_carriers_of_each_sign_per_cm3": {"600 K": 7900000000000000.0, "900 K": 2.7e+17}, "fermi_level_above_the_conduction_band_bottom_eV": {"300 K": [-0.04, 0.03, 0.17, null], "600 K": [-0.15, -0.02, 0.16, null], "900 K": [-0.27, -0.1, 0.13, null]}, "conductivity_mass_in_electron_masses": {"300 K": [0.28, 0.29, 0.38, null], "600 K": [0.33, 0.34, 0.4, null], "900 K": [0.38, 0.38, 0.43, null]}, "seebeck_mass_in_electron_masses": {"300 K": [0.35, 0.37, 0.48, null], "600 K": [0.41, 0.42, 0.45, null], "900 K": [0.44, 0.44, 0.45, null]}, "highest_power_factor_over_relaxation_time_1e10_W_per_m_K2_s": {"300 K": 3.8, "600 K": 9.6, "900 K": 16}, "doping_at_that_power_factor_per_cm3": {"300 K": 5e+19, "600 K": 6e+19, "900 K": 1e+20}, "seebeck_coefficient_at_that_power_factor_microvolt_per_K": {"300 K": -99, "600 K": -146, "900 K": -154}, "with_a_coefficient_of_at_least_100_microvolt_per_K": {"highest_power_factor_over_relaxation_time_1e10_W_per_m_K2_s": {"300 K": 3.8}, "doping_at_that_power_factor_per_cm3": {"300 K": 4e+19}, "seebeck_coefficient_at_that_power_factor_microvolt_per_K": {"300 K": -100}}, "gap_of_these_bands_eV": 0.85}, "structure": {"cell": {"a": 4.545, "b": 20.228, "c": 14.189}, "sites": [["Ba", "4a", 0, 0.1191, 0], ["Ba", "4a", 0, 0.1304, 0.3663], ["Y", "4a", 0, 0.2088, 0.6642], ["In", "4a", 0, 0.444, 0.249], ["Te", "4a", 0, 0.049, 0.6316], ["Te", "4a", 0, 0.2922, 0.0207], ["Te", "4a", 0, 0.3097, 0.3174], ["Te", "4a", 0, 0.3563, 0.681], ["Te", "4a", 0, 0.4956, 0.921]], "relaxed_in": "r²SCAN+rVV10", "starting_structure": "a measured one from the Crystallography Open Database"}, "ground_state": {"method": "r²SCAN+rVV10", "program": "dft", "energy_above_hull_meV_per_atom": 0, "magnetic_order": "none"}, "notes_on_the_results": {"notes": ["The undoped crystal's own electrons and holes change the coefficient by 10 μV/K or more up to 10¹⁸ per cm³ at 900 K, and the second set's often at heavier doping and lower temperature too. Those values hang on the gap, and on giving electrons and holes the same relaxation time. r²SCAN usually makes a gap too narrow. HSE06 gives these bands a gap of 1.14 eV.", "The bands have a gap of 0.85 eV, against a gap of 1.07 eV without spin–orbit coupling.", "The sums count the calculated bands' states within 1.2 eV of the band edges, with BoltzTraP2's limit on the Fermi function's argument (fd._FD_XMAX) set to 60. For the second set, our script finds the mean squared velocity at each energy in bins of 0.005 meV, on up to eight randomly shifted k-meshes.", "BoltzTraP2 interpolated the bands from 168 k-points that symmetry leaves distinct, and misses further points near the edges by about 3 meV. The crystal's lattice planes lie up to 14.2 Å apart, so each k-point near a band edge was put on a line of 12 across the zone, at right angles to those planes. As a check, the sums were repeated with lines of half as many, and with a Fourier series that is smoother from one line to the next, each time with other random shifts. That changes the given tables of Seebeck coefficients and conductivities by 3% or less, with a coefficient's size taken as at least 86 μV/K and at most 500.", "The undoped values hang on the gap, and the coefficient above all on the assumption that electrons and holes have the same relaxation time. At 600 K they hold only for a perfect crystal, since a real one's defects can outnumber so few carriers. At 300 K so few carriers cross the gap that they aren't given.", "A null Seebeck coefficient at one doping is where the Fermi level would lie over 0.5 eV beyond the gap, which wasn't calculated.", "The values without an axis are for grains of all orientations side by side. It can conduct under 5% as well along b as it does at best, so the coefficient there is of little use, and a few carriers of the other sign can set it.", "The highest power factor is sought among the dopings of 10¹⁷ to 10²¹ per cm³ that give the coefficient the carriers' own sign, and leave the Fermi level within 0.5 eV of the gap. At 300 K its coefficient is under 100 μV/K in size, so the carriers' own conduction of heat would leave a poor thermoelectric."]}, "run_times": {"this_property": ["r²SCAN single point, 2 runs (18 atoms): 39 s (20 k-points) and 40 s (81 k-points) on 4 vCPUs.", "r²SCAN single point with band energies, 2 runs (18 atoms, 20 k-points): 42 s (bands at 26 k-points) and 62 s (bands at 4 k-points) on 4 vCPUs.", "r²SCAN+SOC single point with band energies (18 atoms, 20 k-points, bands at 20 k-points): 2.9 min on 4 vCPUs (Intel Xeon 6975P-C).", "r²SCAN+SOC single point with band energies, 3 runs (18 atoms, 20 k-points): from 2.1 min (bands at 34 k-points) to 8.8 min (bands at 96 k-points) on 16 vCPUs (Intel Xeon), summing to 14 min.", "BoltzTraP2, band interpolation and Boltzmann transport, 3 runs (18 atoms, 28 bands): from 14 s (135 irreducible k-points) to 15 s (168 irreducible k-points) on 4 vCPUs (AMD EPYC), summing to 43 s.", "Together these used 4.2 vCPU-hours."]}}